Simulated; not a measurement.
{"material": "Ni₂In₃ on AlAs(001)", "family": "metallic compounds on III–V and II–VI semiconductors", "design": {"semiconductor": "AlAs", "face": "(001)", "contact": "Ni2In3"}, "name": "Ni₂In₃ on AlAs(001)", "semiconductor": "AlAs", "semiconductor_face": "(001)", "contact": "Ni2In3", "contact_structure": "relaxed from COD 1538148", "contact_space_group": "P-3m1", "spin": "none, so any magnetic order is left out", "terminating_element": null, "segregated_element": null, "method": "Periodic cells of alternating semiconductor and contact, each with two interfaces and its own orientation of the contact, which takes the strain. The learned potential PET-MAD chose each cell's endings and arrangement. Our DFT code then relaxed all but the semiconductor's middle in r²SCAN (PAW, 480 eV). A barrier joins r²SCAN's Fermi level to the bulk's HSE06 band edges through the electrostatic potential in that middle, with spin–orbit coupling in the valence edge. It and the interface energy are means of the cell's two interfaces. The interface energy is against the bulk semiconductor and the strained contact, whose strain energy is the learned potential's, at the chemical potentials given, which are in the middle of any range that is left free, and against the pure element for any added atoms. That with no reservoir has each cell at the potentials that favour it least, of those that the two crystals allow. A relaxation has settled once its forces are under 0.12 eV/Å and the next step promises under 0.03 eV, or once they are under 0.35 eV/Å and two steps have gained under 0.03 eV.", "check_against_measurements": {"summary": "This method failed its comparison with measurements on such contacts. Against 47 published barriers of cleanly laid contacts on III–V crystals, nearly all pure metals and two on an antimony-covered face, it was 0.30 eV off (root mean square), and 0.19 eV too low on average. The difference between two contacts on one crystal was 0.22 eV off, which is worse than the 0.17 eV of predicting none, though the difference between two semiconductors under one metal did beat that. These compounds, the ordered alloys and interface energies are unchecked. So these values are this method's, and aren't known to be a real contact's.", "properties": {}}, "notes": ["arsenic's chemical potential is against its layers as r²SCAN relaxed them, which lie much further apart than in grey arsenic", "every interface is clean and at 0 K; the search lets the outer 3 to 4 Å of each crystal mix, which for a reactive metal can take up most or all of the contact, as that may be only 11 Å thick", "the search is short and can miss the lowest arrangement, and the barriers have no image lowering or band bending", "the k-mesh is shifted to leave out the zone's centre, so states at a band's very edge aren't sampled; a negative barrier means that the Fermi level lies in the band, and its size is rough", "VASP supplied the band edges' small steps from the k-mesh to the true extrema, and the spin–orbit shift"], "electron_barrier_eV": 0.98, "hole_barrier_eV": 1.02, "hse06_band_gap_eV": 1.99, "interface_energy_J_per_m2": 1.01, "interface_energy_with_no_reservoir_J_per_m2": 1.19, "values_are": "means over the cells", "cells_without_a_result": 0, "barrier_standard_error_eV": 0.1, "barrier_standard_error_is": "from the 0.14 eV by which such a contact's cells usually scatter", "chemical_potentials_against_the_elements_eV": {"Al": -0.63, "As": -0.63, "Ni": -0.28, "In": -0.19}, "cells": [{"contact_face": "(01-11)", "contact_strains_percent": [-2.5, -3.5], "area_angstrom2": 80.6, "formula": "Al42As45In39Ni24", "electron_barrier_eV": 0.96, "hole_barrier_eV": 1.03, "interface_energy_J_per_m2": 0.99, "k_mesh": [4, 4, 1], "largest_force_eV_per_angstrom": 0.062, "relaxation_settled": true, "thickest_mixed_layer_angstrom": 0.0, "contact_atoms": 63, "contact_atoms_over_3.6_angstrom_from_the_semiconductors": 45, "structure_from_the_learned_potential": {"lattice_angstrom": [[4.014, 8.028, 0.0], [-8.028, 4.014, 0.0], [-2.168, 4.898, 39.196]], "species": ["In", "In", "In", "In", "In", "In", "Ni", "Ni", "Ni", "In", "In", "In", "Ni", "Ni", "In", "Ni", "In", "In", "As", "As", "As", "As", "As", "Al", "Al", "Al", "Al", "Al", "As", "As", "As", "As", "As", "Al", "Al", "Al", "Al", "Al", "As", "As", "As", "As", "As", "Al", "Al", "Al", "Al", "Al", "As", "As", "As", "As", "As", "Al", "Al", "Al", "Al", "Al", "As", "As", "As", "As", "As", "Al", "Al", "Al", "Al", "Al", "As", "As", "As", "As", "As", "Al", "Al", "Al", "Al", "Al", "As", "As", "As", "As", "As", "Al", "Al", "Al", "Al", "Al", "As", "As", "As", "As", "As", "Al", "Al", "Al", "Al", "Al", "As", "As", "As", "As", "As", "Al", "Al", "In", "In", "In", "In", "In", "In", "Ni", "Ni", "Ni", "In", "In", "In", "Ni", "Ni", "Ni", "In", "In", "In", "In", "In", "In", "Ni", "Ni", "Ni", "In", "In", "In", "Ni", "Ni", "Ni", "In", "In", "In", "In", "In", "In", "Ni", "Ni", "Ni", "In", "In", "In", "Ni", "Ni", "Ni"], "cartesian_positions_angstrom": [[-4.379, 10.763, -16.318], [-4.304, 4.031, -16.268], [-0.321, 5.404, -16.258], [-1.228, 1.203, -15.054], [-5.058, 6.509, -15.022], [-1.254, 7.844, -14.957], [-3.692, 8.777, -14.924], [0.373, 3.364, -14.883], [-3.707, 2.137, -14.687], [-2.149, 10.695, -14.121], [1.966, 5.238, -14.115], [-2.032, 4.057, -14.002], [-0.344, 5.881, -13.539], [3.476, 7.212, -13.509], [-7.031, 5.377, -13.166], [-4.411, 4.181, -13.092], [0.977, 8.07, -12.962], [-3.459, 7.858, -12.606], [-3.993, 2.26, -11.644], [-4.088, 10.219, -11.43], [-4.062, 5.69, -11.326], [-0.027, 5.258, -11.336], [0.034, 2.707, -11.09], [-1.994, 10.09, -10.111], [-2.097, 2.133, -9.984], [1.994, 5.902, -9.958], [-2.036, 5.82, -9.919], [-5.972, 6.12, -9.803], [-1.984, 8.013, -8.692], [1.958, 8.038, -8.68], [-6.035, 3.998, -8.552], [-5.938, 8.068, -8.367], [-2.053, 3.965, -8.366], [-0.012, 8.032, -7.185], [3.965, 8.017, -7.174], [-3.898, 8.051, -7.077], [0.015, 4.003, -7.031], [-4.083, 4.006, -7.033], [-0.017, 9.997, -5.682], [-4.008, 6.037, -5.665], [-4.0, 10.062, -5.686], [-0.002, 1.965, -5.684], [-0.002, 6.052, -5.692], [2.007, 6.021, -4.257], [-2.007, 2.007, -4.257], [-2.007, 6.021, -4.257], [-2.007, 10.034, -4.257], [-6.021, 6.021, -4.257], [2.007, 8.028, -2.838], [-2.007, 4.014, -2.838], [-2.007, 8.028, -2.838], [-6.021, 4.014, -2.838], [2.007, 4.014, -2.838], [-4.014, 8.028, -1.419], [4.014, 8.028, -1.419], [0.0, 4.014, -1.419], [0.0, 8.028, -1.419], [-4.014, 4.014, -1.419], [-4.014, 10.034, 0.0], [0.0, 2.007, 0.0], [0.0, 6.021, 0.0], [-4.014, 2.007, 0.0], [-4.014, 6.021, 0.0], [-2.007, 6.021, 1.419], [-2.007, 10.034, 1.419], [-6.021, 6.021, 1.419], [2.007, 6.021, 1.419], [-2.007, 2.007, 1.419], [-2.007, 8.028, 2.838], [-6.021, 4.014, 2.838], [2.007, 4.014, 2.838], [2.007, 8.028, 2.838], [-2.007, 4.014, 2.838], [0.0, 4.014, 4.257], [0.0, 8.028, 4.257], [-4.014, 4.014, 4.257], [-4.014, 8.028, 4.257], [0.0, 0.0, 4.257], [-0.005, 6.024, 5.677], [-4.01, 2.002, 5.677], [-4.034, 6.023, 5.689], [-3.996, 10.036, 5.686], [0.007, 2.003, 5.682], [2.011, 6.028, 7.078], [-2.001, 1.99, 7.083], [-2.02, 6.049, 7.086], [-1.986, 10.026, 7.113], [-6.035, 6.012, 7.127], [-2.029, 4.018, 8.469], [2.012, 4.04, 8.518], [2.009, 8.018, 8.532], [-6.03, 3.989, 8.565], [-1.983, 8.026, 8.564], [-0.041, 4.07, 9.862], [-3.983, 4.016, 9.929], [-4.015, 8.077, 9.952], [-4.041, 11.948, 9.979], [0.039, 8.04, 9.996], [0.106, 2.029, 11.188], [-3.889, 6.032, 11.35], [-4.098, 2.06, 11.389], [0.02, 5.986, 11.439], [-4.19, 9.971, 11.512], [-5.957, 6.192, 12.636], [-1.879, 6.812, 12.684], [-1.933, 1.837, 12.814], [-2.151, 9.927, 13.164], [1.884, 4.966, 13.243], [-7.254, 4.5, 14.497], [0.789, 7.34, 14.534], [-3.403, 5.76, 14.684], [-1.753, 7.942, 14.786], [-5.845, 6.814, 14.893], [-1.71, 1.336, 15.188], [-0.26, 3.362, 15.413], [-0.134, 9.994, 15.522], [-4.115, 8.587, 15.575], [1.451, 5.209, 16.025], [-2.538, 10.519, 16.081], [-2.621, 3.863, 16.281], [-1.064, 6.071, 16.55], [2.981, 7.371, 16.608], [-5.196, 4.724, 16.648], [-5.995, 7.274, 17.688], [-1.914, 8.572, 17.715], [-1.9, 1.882, 17.779], [-0.446, 4.106, 18.123], [-4.434, 9.419, 18.125], [-4.439, 2.728, 18.128], [-2.879, 4.71, 18.735], [1.157, 6.034, 18.695], [-2.854, 11.352, 18.734], [-5.314, 5.307, 19.378], [-1.268, 6.627, 19.366], [2.756, 7.947, 19.391], [0.237, 2.152, 19.759], [-3.817, 7.481, 19.736], [0.226, 8.81, 19.748], [-0.609, 4.647, 20.897], [-4.612, 9.98, 20.896], [-4.649, 3.296, 20.87], [-3.161, 5.518, 21.245], [0.891, 6.83, 21.275], [-7.138, 4.172, 21.254], [-5.575, 6.084, 21.985], [-1.544, 7.418, 21.901], [2.482, 8.773, 21.871], [0.028, 2.686, 22.56], [-3.97, 8.052, 22.539], [0.051, 9.364, 22.483]]}, "structure_relaxed_in_r2scan": {"lattice_angstrom": [[4.014, 8.028, 0.0], [-8.028, 4.014, 0.0], [-2.146, 4.882, 39.217]], "species": ["In", "In", "In", "In", "In", "In", "Ni", "Ni", "Ni", "In", "In", "In", "Ni", "Ni", "In", "Ni", "In", "In", "As", "As", "As", "As", "As", "Al", "Al", "Al", "Al", "Al", "As", "As", "As", "As", "As", "Al", "Al", "Al", "Al", "Al", "As", "As", "As", "As", "As", "Al", "Al", "Al", "Al", "Al", "As", "As", "As", "As", "As", "Al", "Al", "Al", "Al", "Al", "As", "As", "As", "As", "As", "Al", "Al", "Al", "Al", "Al", "As", "As", "As", "As", "As", "Al", "Al", "Al", "Al", "Al", "As", "As", "As", "As", "As", "Al", "Al", "Al", "Al", "Al", "As", "As", "As", "As", "As", "Al", "Al", "Al", "Al", "Al", "As", "As", "As", "As", "As", "Al", "Al", "In", "In", "In", "In", "In", "In", "Ni", "Ni", "Ni", "In", "In", "In", "Ni", "Ni", "Ni", "In", "In", "In", "In", "In", "In", "Ni", "Ni", "Ni", "In", "In", "In", "Ni", "Ni", "Ni", "In", "In", "In", "In", "In", "In", "Ni", "Ni", "Ni", "In", "In", "In", "Ni", "Ni", "Ni"], "cartesian_positions_angstrom": [[-4.385, 10.771, -16.301], [-4.322, 4.034, -16.285], [-0.334, 5.409, -16.258], [-1.235, 1.2, -15.057], [-5.08, 6.507, -15.073], [-1.246, 7.837, -14.946], [-3.681, 8.744, -14.941], [0.362, 3.342, -14.924], [-3.714, 2.138, -14.732], [-2.158, 10.682, -14.114], [1.963, 5.237, -14.154], [-2.052, 4.053, -14.007], [-0.342, 5.847, -13.521], [3.458, 7.224, -13.487], [-7.019, 5.381, -13.186], [-4.404, 4.115, -13.021], [0.968, 8.046, -12.96], [-3.525, 7.904, -12.587], [-3.975, 2.204, -11.612], [-4.085, 10.242, -11.381], [-4.064, 5.713, -11.324], [-0.018, 5.253, -11.32], [0.057, 2.693, -11.084], [-1.987, 10.091, -10.094], [-2.075, 2.125, -9.977], [1.993, 5.907, -9.938], [-2.036, 5.83, -9.924], [-5.963, 6.115, -9.787], [-1.984, 8.013, -8.679], [1.96, 8.04, -8.656], [-6.028, 3.996, -8.534], [-5.944, 8.07, -8.355], [-2.045, 3.97, -8.366], [-0.013, 8.034, -7.178], [3.971, 8.017, -7.169], [-3.9, 8.05, -7.079], [0.014, 4.004, -7.032], [-4.074, 4.01, -7.036], [-0.014, 10.0, -5.677], [-4.006, 6.038, -5.662], [-4.001, 10.06, -5.681], [-0.002, 1.966, -5.678], [-0.002, 6.054, -5.686], [2.007, 6.021, -4.257], [-2.007, 2.007, -4.257], [-2.007, 6.021, -4.257], [-2.007, 10.034, -4.257], [-6.021, 6.021, -4.257], [2.007, 8.028, -2.838], [-2.007, 4.014, -2.838], [-2.007, 8.028, -2.838], [-6.021, 4.014, -2.838], [2.007, 4.014, -2.838], [-4.014, 8.028, -1.419], [4.014, 8.028, -1.419], [0.0, 4.014, -1.419], [0.0, 8.028, -1.419], [-4.014, 4.014, -1.419], [-4.014, 10.034, 0.0], [0.0, 2.007, 0.0], [0.0, 6.021, 0.0], [-4.014, 2.007, 0.0], [-4.014, 6.021, 0.0], [-2.007, 6.021, 1.419], [-2.007, 10.034, 1.419], [-6.021, 6.021, 1.419], [2.007, 6.021, 1.419], [-2.007, 2.007, 1.419], [-2.007, 8.028, 2.838], [-6.021, 4.014, 2.838], [2.007, 4.014, 2.838], [2.007, 8.028, 2.838], [-2.007, 4.014, 2.838], [0.0, 4.014, 4.257], [0.0, 8.028, 4.257], [-4.014, 4.014, 4.257], [-4.014, 8.028, 4.257], [0.0, 0.0, 4.257], [-0.004, 6.024, 5.675], [-4.011, 2.002, 5.673], [-4.032, 6.023, 5.683], [-3.995, 10.037, 5.684], [0.006, 2.003, 5.675], [2.012, 6.027, 7.083], [-2.001, 1.987, 7.082], [-2.019, 6.049, 7.088], [-1.984, 10.025, 7.119], [-6.035, 6.011, 7.124], [-2.027, 4.016, 8.451], [2.018, 4.035, 8.505], [2.01, 8.021, 8.525], [-6.024, 3.992, 8.554], [-1.984, 8.025, 8.563], [-0.039, 4.063, 9.849], [-3.976, 4.021, 9.924], [-4.019, 8.074, 9.966], [-4.036, 11.955, 9.976], [0.043, 8.04, 10.001], [0.117, 2.033, 11.174], [-3.877, 6.026, 11.354], [-4.102, 2.069, 11.38], [0.008, 5.974, 11.422], [-4.213, 9.984, 11.508], [-5.949, 6.173, 12.637], [-1.874, 6.841, 12.685], [-1.925, 1.827, 12.799], [-2.158, 9.937, 13.162], [1.859, 4.957, 13.228], [-7.268, 4.524, 14.492], [0.785, 7.363, 14.541], [-3.405, 5.773, 14.695], [-1.751, 7.938, 14.78], [-5.84, 6.831, 14.888], [-1.708, 1.342, 15.172], [-0.249, 3.352, 15.442], [-0.13, 9.995, 15.526], [-4.105, 8.592, 15.563], [1.457, 5.23, 16.004], [-2.543, 10.536, 16.092], [-2.623, 3.882, 16.283], [-1.052, 6.076, 16.546], [2.98, 7.383, 16.605], [-5.201, 4.724, 16.647], [-5.991, 7.271, 17.67], [-1.91, 8.563, 17.702], [-1.898, 1.871, 17.761], [-0.458, 4.116, 18.126], [-4.438, 9.424, 18.114], [-4.449, 2.728, 18.13], [-2.881, 4.705, 18.733], [1.163, 6.026, 18.705], [-2.856, 11.346, 18.737], [-5.319, 5.3, 19.395], [-1.262, 6.619, 19.389], [2.761, 7.938, 19.425], [0.235, 2.147, 19.749], [-3.816, 7.472, 19.721], [0.24, 8.804, 19.74], [-0.605, 4.635, 20.911], [-4.602, 9.968, 20.912], [-4.638, 3.293, 20.878], [-3.154, 5.504, 21.238], [0.889, 6.834, 21.292], [-7.128, 4.161, 21.254], [-5.57, 6.075, 21.99], [-1.554, 7.421, 21.891], [2.5, 8.767, 21.882], [0.037, 2.683, 22.596], [-3.971, 8.036, 22.572], [0.056, 9.369, 22.474]]}}, {"contact_face": "(10-10)", "contact_strains_percent": [6.5, -2.0], "area_angstrom2": 96.7, "formula": "Al52As54In40Ni26", "electron_barrier_eV": 0.99, "hole_barrier_eV": 1.0, "interface_energy_J_per_m2": 1.03, "rough_electron_barriers_at_the_semiconductors_upper_and_lower_faces_from_the_field_in_its_middle_eV": [1.08, 0.9], "k_mesh": [4, 4, 1], "largest_force_eV_per_angstrom": 0.066, "relaxation_settled": true, "thickest_mixed_layer_angstrom": 0.0, "contact_atoms": 66, "contact_atoms_over_3.6_angstrom_from_the_semiconductors": 40, "structure_from_the_learned_potential": {"lattice_angstrom": [[4.014, 8.028, 0.0], [-8.028, 8.028, 0.0], [2.811, -5.177, 37.991]], "species": ["In", "In", "In", "Ni", "In", "Ni", "Ni", "Ni", "In", "In", "In", "In", "Ni", "In", "Ni", "In", "In", "In", "As", "As", "As", "As", "As", "As", "Al", "Al", "Al", "Al", "Al", "Al", "As", "As", "As", "As", "As", "As", "Al", "Al", "Al", "Al", "Al", "Al", "As", "As", "As", "As", "As", "As", "Al", "Al", "Al", "Al", "Al", "Al", "As", "As", "As", "As", "As", "As", "Al", "Al", "Al", "Al", "Al", "Al", "As", "As", "As", "As", "As", "As", "Al", "Al", "Al", "Al", "Al", "Al", "As", "As", "As", "As", "As", "As", "Al", "Al", "Al", "Al", "Al", "Al", "As", "As", "As", "As", "As", "As", "Al", "Al", "Al", "Al", "Al", "Al", "As", "As", "As", "As", "As", "As", "Al", "Al", "Al", "Al", "Al", "Al", "As", "As", "As", "As", "As", "As", "Al", "Al", "Al", "Al", "In", "Ni", "Ni", "Ni", "In", "In", "Ni", "In", "Ni", "In", "In", "Ni", "Ni", "In", "Ni", "In", "In", "In", "In", "In", "Ni", "Ni", "Ni", "Ni", "In", "In", "In", "In", "In", "In", "In", "In", "Ni", "Ni", "Ni", "Ni", "In", "In", "In", "In", "Ni", "Ni", "Ni", "Ni", "In", "In", "In", "In"], "cartesian_positions_angstrom": [[-3.747, 9.588, -15.538], [-0.758, 3.477, -15.544], [1.224, 7.446, -15.482], [-1.352, 8.385, -15.377], [-1.722, 13.538, -15.342], [-3.261, 4.389, -15.326], [-6.224, 10.674, -15.33], [-4.129, 14.69, -15.317], [0.437, 10.033, -14.327], [-1.449, 6.047, -14.172], [-4.445, 12.475, -14.102], [-6.423, 8.299, -14.15], [-4.854, 10.129, -13.244], [0.782, 3.577, -12.986], [-0.059, 7.952, -12.94], [2.821, 7.495, -12.915], [-2.753, 8.545, -12.891], [-4.011, 4.467, -12.886], [0.101, 5.988, -11.561], [-0.024, 9.939, -11.484], [-0.075, 1.638, -11.415], [-3.959, 6.457, -11.295], [-4.0, 13.45, -11.281], [-4.036, 10.751, -11.231], [-1.908, 6.007, -10.01], [1.98, 10.015, -9.991], [-6.104, 10.02, -9.955], [-1.963, 10.15, -9.945], [-6.002, 6.052, -9.934], [2.003, 5.909, -9.931], [-1.967, 8.056, -8.598], [-2.009, 4.006, -8.568], [2.002, 7.989, -8.578], [-6.016, 8.039, -8.516], [-1.948, 12.096, -8.473], [1.912, 3.959, -8.467], [-3.973, 8.025, -7.129], [0.01, 8.034, -7.121], [3.994, 8.028, -7.112], [-4.032, 12.035, -7.119], [-3.971, 4.025, -7.072], [-0.06, 4.003, -7.058], [-0.014, 1.99, -5.669], [-0.012, 6.033, -5.682], [0.011, 10.029, -5.683], [-4.0, 6.037, -5.68], [-4.008, 10.027, -5.697], [-4.017, 14.042, -5.695], [-2.007, 14.048, -4.257], [-6.021, 10.034, -4.257], [2.007, 6.021, -4.257], [-2.007, 2.007, -4.257], [-2.007, 6.021, -4.257], [-2.007, 10.034, -4.257], [-6.021, 8.028, -2.838], [2.007, 4.014, -2.838], [2.007, 8.028, -2.838], [-2.007, 4.014, -2.838], [-2.007, 8.028, -2.838], [-2.007, 12.041, -2.838], [-4.014, 4.014, -1.419], [-4.014, 8.028, -1.419], [-4.014, 12.041, -1.419], [0.0, 0.0, -1.419], [0.0, 4.014, -1.419], [0.0, 8.028, -1.419], [-4.014, 6.021, 0.0], [-4.014, 10.034, 0.0], [-4.014, 14.048, 0.0], [0.0, 2.007, 0.0], [0.0, 6.021, 0.0], [0.0, 10.034, 0.0], [2.007, 10.034, 1.419], [-2.007, 6.021, 1.419], [-2.007, 10.034, 1.419], [-6.021, 6.021, 1.419], [-6.021, 10.034, 1.419], [2.007, 6.021, 1.419], [-2.007, 4.014, 2.838], [-2.007, 8.028, 2.838], [-2.007, 12.041, 2.838], [-6.021, 8.028, 2.838], [2.007, 4.014, 2.838], [2.007, 8.028, 2.838], [0.0, 0.0, 4.257], [0.0, 4.014, 4.257], [0.0, 8.028, 4.257], [-4.014, 4.014, 4.257], [-4.014, 8.028, 4.257], [-4.014, 12.041, 4.257], [-0.026, 2.009, 5.692], [0.027, 6.017, 5.681], [0.006, 10.032, 5.682], [-3.973, 6.028, 5.675], [-4.056, 10.028, 5.694], [-4.014, 14.049, 5.674], [-5.998, 6.035, 7.048], [-2.019, 9.995, 7.065], [-1.966, 6.041, 7.106], [2.021, 6.005, 7.119], [-2.015, 2.013, 7.136], [-6.071, 10.057, 7.137], [-2.051, 12.029, 8.413], [-6.026, 8.004, 8.504], [-2.055, 4.05, 8.541], [2.02, 8.006, 8.561], [-1.898, 8.037, 8.56], [1.958, 4.039, 8.603], [-3.974, 8.038, 9.846], [-0.12, 11.998, 9.877], [-3.963, 12.029, 9.92], [-4.0, 15.997, 9.973], [-0.102, 4.109, 10.025], [0.094, 8.06, 10.095], [-4.312, 6.023, 11.204], [0.235, 2.027, 11.237], [-3.688, 9.994, 11.287], [-4.321, 13.949, 11.439], [0.336, 10.165, 11.472], [-0.286, 6.09, 11.633], [-6.314, 6.7, 12.574], [-1.624, 9.2, 12.614], [-5.741, 10.184, 12.587], [-2.617, 5.192, 12.765], [1.66, 5.578, 13.486], [0.981, 10.959, 13.674], [-3.761, 13.078, 13.738], [-1.227, 6.954, 13.698], [-0.617, 1.575, 13.686], [-1.446, 11.825, 13.901], [-6.14, 8.508, 14.119], [-3.694, 7.653, 14.08], [-6.388, 11.245, 14.762], [0.95, 8.263, 14.78], [-0.865, 4.233, 14.968], [-1.463, 9.33, 14.999], [3.536, 7.369, 15.031], [-3.965, 10.439, 15.047], [-3.26, 5.245, 15.102], [-6.062, 6.226, 15.363], [-4.859, 13.091, 16.216], [0.369, 10.988, 16.284], [-1.63, 6.999, 16.308], [-6.902, 9.154, 16.4], [-0.039, 8.76, 17.514], [-1.964, 4.724, 17.545], [-3.104, 14.833, 17.611], [-5.031, 10.824, 17.536], [2.437, 7.755, 17.467], [0.53, 3.785, 17.597], [-4.414, 5.728, 17.644], [-2.488, 9.763, 17.551], [-1.955, 2.316, 18.808], [0.038, 6.371, 18.819], [-4.99, 8.377, 18.746], [-2.968, 12.382, 18.739], [0.561, 1.348, 18.883], [2.585, 5.345, 18.79], [-2.436, 7.346, 18.813], [-0.417, 11.343, 18.817], [-2.724, 5.041, 20.089], [-0.722, 9.06, 20.065], [-5.746, 11.093, 20.071], [-3.809, 15.121, 20.069], [0.972, 10.734, 21.265], [-0.994, 6.814, 21.334], [-6.028, 8.781, 21.239], [-3.973, 12.806, 21.222], [-0.503, 1.731, 21.362], [1.522, 5.753, 21.297], [-3.483, 7.774, 21.245], [-1.476, 11.784, 21.287]]}, "structure_relaxed_in_r2scan": {"lattice_angstrom": [[4.014, 8.028, 0.0], [-8.028, 8.028, 0.0], [2.824, -5.145, 37.984]], "species": ["In", "In", "In", "Ni", "In", "Ni", "Ni", "Ni", "In", "In", "In", "In", "Ni", "In", "Ni", "In", "In", "In", "As", "As", "As", "As", "As", "As", "Al", "Al", "Al", "Al", "Al", "Al", "As", "As", "As", "As", "As", "As", "Al", "Al", "Al", "Al", "Al", "Al", "As", "As", "As", "As", "As", "As", "Al", "Al", "Al", "Al", "Al", "Al", "As", "As", "As", "As", "As", "As", "Al", "Al", "Al", "Al", "Al", "Al", "As", "As", "As", "As", "As", "As", "Al", "Al", "Al", "Al", "Al", "Al", "As", "As", "As", "As", "As", "As", "Al", "Al", "Al", "Al", "Al", "Al", "As", "As", "As", "As", "As", "As", "Al", "Al", "Al", "Al", "Al", "Al", "As", "As", "As", "As", "As", "As", "Al", "Al", "Al", "Al", "Al", "Al", "As", "As", "As", "As", "As", "As", "Al", "Al", "Al", "Al", "In", "Ni", "Ni", "Ni", "In", "In", "Ni", "In", "Ni", "In", "In", "Ni", "Ni", "In", "Ni", "In", "In", "In", "In", "In", "Ni", "Ni", "Ni", "Ni", "In", "In", "In", "In", "In", "In", "In", "In", "Ni", "Ni", "Ni", "Ni", "In", "In", "In", "In", "Ni", "Ni", "Ni", "Ni", "In", "In", "In", "In"], "cartesian_positions_angstrom": [[-3.752, 9.549, -15.54], [-0.762, 3.469, -15.571], [1.224, 7.435, -15.516], [-1.344, 8.389, -15.396], [-1.72, 13.538, -15.383], [-3.252, 4.384, -15.3], [-6.213, 10.724, -15.298], [-4.119, 14.712, -15.32], [0.469, 10.009, -14.323], [-1.456, 6.062, -14.185], [-4.415, 12.502, -14.082], [-6.432, 8.33, -14.191], [-4.813, 10.138, -13.236], [0.798, 3.559, -12.97], [-0.04, 7.939, -12.894], [2.774, 7.533, -12.944], [-2.709, 8.557, -12.905], [-3.977, 4.472, -12.859], [0.09, 5.942, -11.544], [-0.038, 9.988, -11.462], [-0.059, 1.608, -11.403], [-3.978, 6.496, -11.29], [-4.003, 13.427, -11.237], [-4.037, 10.756, -11.208], [-1.928, 6.005, -10.022], [1.979, 10.01, -9.993], [-6.107, 10.011, -9.936], [-1.957, 10.156, -9.919], [-5.994, 6.048, -9.919], [1.99, 5.906, -9.918], [-1.97, 8.052, -8.59], [-2.013, 4.006, -8.569], [1.996, 7.988, -8.567], [-6.017, 8.035, -8.495], [-1.951, 12.098, -8.453], [1.911, 3.955, -8.453], [-3.972, 8.022, -7.126], [0.006, 8.034, -7.12], [3.989, 8.03, -7.11], [-4.032, 12.034, -7.109], [-3.966, 4.023, -7.07], [-0.067, 4.003, -7.059], [-0.016, 1.991, -5.665], [-0.012, 6.032, -5.679], [0.01, 10.029, -5.678], [-4.0, 6.036, -5.674], [-4.007, 10.026, -5.69], [-4.02, 14.046, -5.69], [-2.007, 14.048, -4.257], [-6.021, 10.034, -4.257], [2.007, 6.021, -4.257], [-2.007, 2.007, -4.257], [-2.007, 6.021, -4.257], [-2.007, 10.034, -4.257], [-6.021, 8.028, -2.838], [2.007, 4.014, -2.838], [2.007, 8.028, -2.838], [-2.007, 4.014, -2.838], [-2.007, 8.028, -2.838], [-2.007, 12.041, -2.838], [-4.014, 4.014, -1.419], [-4.014, 8.028, -1.419], [-4.014, 12.041, -1.419], [0.0, 0.0, -1.419], [0.0, 4.014, -1.419], [0.0, 8.028, -1.419], [-4.014, 6.021, 0.0], [-4.014, 10.034, 0.0], [-4.014, 14.048, 0.0], [0.0, 2.007, 0.0], [0.0, 6.021, 0.0], [0.0, 10.034, 0.0], [2.007, 10.034, 1.419], [-2.007, 6.021, 1.419], [-2.007, 10.034, 1.419], [-6.021, 6.021, 1.419], [-6.021, 10.034, 1.419], [2.007, 6.021, 1.419], [-2.007, 4.014, 2.838], [-2.007, 8.028, 2.838], [-2.007, 12.041, 2.838], [-6.021, 8.028, 2.838], [2.007, 4.014, 2.838], [2.007, 8.028, 2.838], [0.0, 0.0, 4.257], [0.0, 4.014, 4.257], [0.0, 8.028, 4.257], [-4.014, 4.014, 4.257], [-4.014, 8.028, 4.257], [-4.014, 12.041, 4.257], [-0.026, 2.009, 5.685], [0.024, 6.017, 5.676], [0.003, 10.031, 5.679], [-3.978, 6.029, 5.67], [-4.056, 10.026, 5.691], [-4.016, 14.048, 5.668], [-6.001, 6.032, 7.048], [-2.022, 9.992, 7.07], [-1.97, 6.036, 7.105], [2.021, 6.002, 7.119], [-2.017, 2.006, 7.135], [-6.075, 10.053, 7.137], [-2.056, 12.03, 8.407], [-6.032, 8.002, 8.502], [-2.063, 4.044, 8.529], [2.021, 7.999, 8.552], [-1.895, 8.026, 8.556], [1.95, 4.033, 8.598], [-3.975, 8.032, 9.848], [-0.123, 11.983, 9.875], [-3.97, 12.023, 9.922], [-4.007, 16.0, 9.98], [-0.115, 4.096, 10.021], [0.099, 8.053, 10.097], [-4.31, 6.011, 11.208], [0.212, 2.026, 11.236], [-3.691, 9.994, 11.291], [-4.316, 13.955, 11.431], [0.347, 10.141, 11.446], [-0.288, 6.069, 11.621], [-6.311, 6.699, 12.574], [-1.606, 9.245, 12.632], [-5.761, 10.169, 12.581], [-2.608, 5.198, 12.777], [1.662, 5.533, 13.442], [1.005, 10.965, 13.679], [-3.772, 13.091, 13.741], [-1.214, 6.986, 13.7], [-0.59, 1.613, 13.712], [-1.427, 11.857, 13.867], [-6.135, 8.499, 14.12], [-3.698, 7.66, 14.03], [-6.384, 11.243, 14.775], [0.942, 8.294, 14.752], [-0.888, 4.259, 14.978], [-1.49, 9.339, 15.023], [3.565, 7.383, 15.036], [-3.966, 10.439, 15.018], [-3.313, 5.264, 15.113], [-6.043, 6.227, 15.365], [-4.854, 13.088, 16.201], [0.361, 10.989, 16.259], [-1.627, 7.002, 16.293], [-6.872, 9.157, 16.397], [-0.063, 8.774, 17.531], [-1.979, 4.73, 17.547], [-3.148, 14.833, 17.588], [-5.046, 10.835, 17.533], [2.418, 7.763, 17.45], [0.533, 3.793, 17.578], [-4.41, 5.73, 17.654], [-2.508, 9.774, 17.541], [-1.944, 2.32, 18.786], [0.035, 6.371, 18.818], [-4.996, 8.375, 18.741], [-2.978, 12.392, 18.722], [0.571, 1.351, 18.875], [2.572, 5.368, 18.778], [-2.435, 7.334, 18.801], [-0.406, 11.331, 18.796], [-2.714, 5.031, 20.102], [-0.744, 9.059, 20.069], [-5.745, 11.108, 20.058], [-3.799, 15.131, 20.069], [0.971, 10.71, 21.223], [-1.014, 6.807, 21.358], [-6.003, 8.793, 21.242], [-3.953, 12.811, 21.21], [-0.484, 1.746, 21.348], [1.553, 5.783, 21.298], [-3.473, 7.798, 21.225], [-1.468, 11.798, 21.249]]}}], "notes_on_the_results": {"notes": ["the search could add or remove atoms at the chemical potentials given, as if from a reservoir, and the interface energy includes what that gained; had the two crystals been their only source, with pure elements left over, the same cells would give 1.19 J/m², or less if those elements reacted in turn"]}, "run_times": ["structure search with the learned potential PET-MAD, 3 runs (150 to 172 atoms): 528 to 742 s each on 16 vCPUs (AMD EPYC, Intel Xeon).", "r²SCAN relaxation in our DFT code, 2 runs (150 to 172 atoms): 263 to 297 s each on 16 vCPUs (AMD EPYC).", "r²SCAN single point in our DFT code (150 atoms): 371 s on 60 vCPUs (AMD EPYC).", "r²SCAN single point in our DFT code (172 atoms): 179 s on 60 vCPUs (Intel Xeon)."]}